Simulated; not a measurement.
{"formula": "Nb2W6Mo3", "space_group": "C2/m", "property": "electric field gradients and quadrupole couplings", "method": {"name": "r²SCAN", "program": "dft", "known_error": "In our tests on 74 crystals, 83 quadrupole couplings of various elements lay typically 10% from the measured ones, and within 25% four times in five, though small ones can be far off."}, "notes": ["The gradients are for atoms at rest. Vzz is the tensor's principal value of largest size. A coupling is the size of eQVzz/h, for the isotope's tabulated quadrupole moment Q (Stone, IAEA, INDC(NDS)-0833, 2021). A site's number counts its element's sites in the structure's order.", "Spin–orbit coupling is left out, which can move the gradients at and beside W. In our tests it moved some heavy elements' by next to nothing, and Bi's in Bi₂Se₃ by over half.", "We haven't compared a gradient at W1 and W3 with measurement, so the known error doesn't cover it."], "caution": "Some of these results are doubtful; see the notes after them.", "values": {"sites": {"Nb": {"Vzz_1e21_V_per_m2": 2.89, "asymmetry": 0.38, "Vzz_axis": "at 14° to its shortest bond (to Nb)", "isotope": "93Nb", "quadrupole_coupling_size_MHz": 22.4, "highest_NQR_line_MHz": 3.69}, "W1": {"Vzz_1e21_V_per_m2": -3.52, "asymmetry": 0.71}, "W2": {"Vzz_1e21_V_per_m2": null}, "W3": {"Vzz_1e21_V_per_m2": -2.94, "asymmetry": 0.19}, "Mo1": {"Vzz_1e21_V_per_m2": -3.5, "asymmetry": 0.09, "isotope": "95Mo", "quadrupole_coupling_size_MHz": 1.86, "highest_NQR_line_MHz": 0.557}, "Mo2": {"Vzz_1e21_V_per_m2": 1.02, "asymmetry": 0.68, "isotope": "95Mo", "quadrupole_coupling_size_MHz": 0.542, "highest_NQR_line_MHz": 0.151}}}, "structure": {"cell": {"a": 28.728, "b": 4.496, "c": 2.756, "beta": 93.75}, "sites": [["Nb", "4i", 0.4533, 0, 0.6453], ["W", "4i", 0.0932, 0, 0.7257], ["W", "4i", 0.2725, 0, 0.1851], ["W", "4i", 0.362, 0, 0.913], ["Mo", "2a", 0, 0, 0], ["Mo", "4i", 0.183, 0, 0.4546]], "relaxed_in": "r²SCAN", "starting_structure": "a calculated one from the Alexandria database"}, "ground_state": {"method": "r²SCAN", "program": "dft", "energy_above_hull_meV_per_atom": 35, "magnetic_order": "none"}, "notes_on_the_results": {"notes": ["In 10²¹ V/m², Vzz comes out as +0.62 (asymmetry 0.22) at W2. That isn't given as a value, since it changes much with the k-points.", "At Nb, a coarser mesh of k-points changes the gradient by 12%.", "By Löwdin's projections, Nb's d orbitals hold 4.37 electrons, and dxy + dx²−y² − (dxz + dyz)/2 − dz² is −0.06, with z along the axis of Vzz. These counts move charge from anions to cations, so they compare only between sites with like neighbours, and to about 0.03 electron. A positive imbalance makes Vzz more positive, but uneven p orbitals, which aren't counted, often outweigh it.", "At W1, W3, Mo1 and Mo2, a coarser mesh of k-points may change the gradient by up to a quarter, or by 0.04 × 10²¹ V/m² where it is small."]}, "run_times": {"this_property": ["r²SCAN single point with electric field gradients, 2 runs (11 atoms): 15 s (504 k-points) and 22 s (1,080 k-points) on 16 vCPUs (AMD EPYC).", "r²SCAN single point (11 atoms, 504 k-points): 21 s on 16 vCPUs (AMD EPYC).", "Together these used 15 vCPU-minutes."]}}